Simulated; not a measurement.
{"series": "Mo(cyclo[CCHCHCHCHCH])*, on the clean faces of conductors", "what_changes": "the face", "about": "These values are gathered from the members' own records, and the series may have further members that aren't given here. A pair of members is compared in the methods that have both. The methods disagree on it if two put it in opposite orders, each by more than any stated margin, and it's otherwise too close to tell if one is within that margin. Signs are counted likewise. A percentage is null where the mean size is within the margin. Agreement between methods doesn't show that they're right.", "quantities": [{"quantity": "the energy of Mo(solid) + 6 CH4(g) → Mo(cyclo[CCHCHCHCHCH])* + 9.5 H2(g), in eV", "methods_and_checks": ["Plane-wave PAW DFT. rev-vdW-DF2 made the structures and vibrations, from starts that learned potentials proposed, and r²SCAN+rVV10, optB88-vdW and RPBE are single points on those structures. optB88-vdW is close kin to rev-vdW-DF2, so their agreement shows little, and RPBE has no dispersion, so it binds large fragments too weakly. A star marks what is adsorbed. Each fragment is alone in its cell on a clean face, where a film that grows is crowded and rough. Energies are electronic, with no zero-point energy unless they say so. Against 9 binding energies of H, O and small molecules on Ru, Rh and Ir, derived from measurements, the mean absolute error was 0.33 eV (29% of the mean size) in rev-vdW-DF2, 0.49 (43%) in r²SCAN+rVV10, 0.33 (29%) in optB88-vdW and 0.29 (25%) in RPBE. In rev-vdW-DF2, all of them were too strong. RPBE's error is mostly that of NH₃ and two alkanes, which it binds too weakly or not at all. In rev-vdW-DF2, 7 differences between them of over 0.2 eV (0.61 on average) were 25% off, and 100% had the right sign. So rev-vdW-DF2 missed our pass mark (0.2 eV and 25%, with differences under 50% off and 85% right in sign). Trends between faces are barely tested. No measured case had a halogen, a precursor or a large ligand, or was on Mo or a compound. In all 26 whole reactions that were checked against tabulated enthalpies (of metal halides, carbonyls and RuO₄), all four methods put the way from the gaseous precursor to the film too far uphill, by a mean 1.6 to 1.9 eV a molecule (47% to 57% of the mean size). Their spread doesn't show this error, and how it's shared among the steps is unknown."], "members": [{"member": "Mo(110)", "note": "It has a ring that lies on the slab, and holds its Mo by only one carbon, so it's well on the way to splitting.", "rev-vdW-DF2": 5.27, "r²SCAN+rVV10": 5.99, "optB88-vdW": 5.33, "RPBE": 7.38}, {"member": "Mo(111)", "rev-vdW-DF2": 4.57, "r²SCAN+rVV10": 5.2, "optB88-vdW": 4.68, "RPBE": 6.62}, {"member": "Mo(321)", "note": "It has a ring that lies on the slab, and holds its Mo by only one carbon, so it's well on the way to splitting.", "rev-vdW-DF2": 4.68, "r²SCAN+rVV10": 5.32, "optB88-vdW": 4.78, "RPBE": 6.82}, {"member": "Mo₃Si(110)", "rev-vdW-DF2": 5.83, "r²SCAN+rVV10": 6.66, "optB88-vdW": 5.86, "RPBE": 7.54}, {"member": "Mo₅Si₃(110)", "rev-vdW-DF2": 6.22, "r²SCAN+rVV10": 7.02, "optB88-vdW": 6.27, "RPBE": 8.01}, {"member": "hexagonal MoSi₂(10-11)", "rev-vdW-DF2": 5.73, "r²SCAN+rVV10": 6.37, "optB88-vdW": 5.8, "RPBE": 7.3}, {"member": "tetragonal MoSi₂(110)", "rev-vdW-DF2": 6.5, "r²SCAN+rVV10": 7.38, "optB88-vdW": 6.46, "RPBE": 8.16}, {"member": "tetragonal MoSi₂(112)", "rev-vdW-DF2": 4.83, "r²SCAN+rVV10": 5.5, "optB88-vdW": 4.9, "RPBE": 6.42}, {"member": "β-Mo₂N(001)", "rev-vdW-DF2": 6.54, "r²SCAN+rVV10": 7.36, "optB88-vdW": 6.49, "RPBE": 8.44}], "agreement": {"margin": 0.05, "all methods but RPBE": {"on_each_member's_sign": {"agree": 9, "disagree": 0}, "on_each_pair's_order": {"agree": 35, "disagree": 0, "too_close_to_tell": 1}}, "all methods": {"on_each_member's_sign": {"agree": 9, "disagree": 0}, "on_each_pair's_order": {"agree": 32, "disagree": 3, "too_close_to_tell": 1}}, "r²SCAN+rVV10 against rev-vdW-DF2": {"on_each_member's_sign": {"agree": 9, "disagree": 0}, "on_each_pair's_order": {"agree": 35, "disagree": 0, "too_close_to_tell": 1}, "mean_difference": 0.737, "mean_absolute_difference_as_percent_of_the_mean_size": 13.2, "mean_absolute_difference_in_changes_between_members_as_percent_of_their_mean_size": 12.4}, "optB88-vdW against rev-vdW-DF2": {"on_each_member's_sign": {"agree": 9, "disagree": 0}, "on_each_pair's_order": {"agree": 35, "disagree": 0, "too_close_to_tell": 1}, "mean_difference": 0.0444, "mean_absolute_difference_as_percent_of_the_mean_size": 1.2, "mean_absolute_difference_in_changes_between_members_as_percent_of_their_mean_size": 7.0}, "RPBE against rev-vdW-DF2": {"on_each_member's_sign": {"agree": 9, "disagree": 0}, "on_each_pair's_order": {"agree": 32, "disagree": 3, "too_close_to_tell": 1}, "mean_difference": 1.84, "mean_absolute_difference_as_percent_of_the_mean_size": 32.9, "mean_absolute_difference_in_changes_between_members_as_percent_of_their_mean_size": 28.8}}}]}